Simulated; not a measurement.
{"formula": "Mg4In3Ga2", "space_group": "C2/m", "property": "optical response and colour of a metal", "method": {"name": "r²SCAN", "program": "dft", "known_error": "In our tests on 21 metals, its reflectance near 633 nm missed the measured one by 4 percentage points in the median, but by 19 to 28 in copper, TiN and AuAl₂, and in an earlier test by 38 in VN."}, "notes": ["The spectrum is that of independent particles, without local fields or spin–orbit coupling. The free electrons' damping isn't calculated, but taken as 0.1 eV. The transitions between bands are smeared by 0.1 eV, and their lifetimes, which would smooth peaks and dips, are left out.", "A reflectance is a flat surface's at normal incidence, and the colour is that of its mirror reflection in daylight. They and ε are means over polarisations. The film is free-standing and has that mean ε, and the sunlight is AM1.5G. The sphere is far smaller than the wavelength, and a value for a range is a mean over photon energy. The dip is the lowest clear local minimum from 390 to 750 nm, and its place is only rough.", "The lowest plasmon is taken as the first energy at which ε₁ rises through zero with an ε₂ under 2, or under 5 if that zero is sharp. The strongest peak of energy loss can lie far higher. Over 8 eV ε₁ often grazes zero, so the plasmon can be many eV wide, and another zero could have counted. Its energy hasn't been tested against measurement."], "caution": "The crystal's structure or ground state is in some doubt; see the notes after the results.", "structure": {"cell": {"a": 9.793, "b": 4.304, "c": 10.526, "beta": 117.49}, "sites": [["Mg", "4i", 0.0894, 0, 0.3956], ["Mg", "4i", 0.3608, 0, 0.1153], ["In", "2a", 0, 0, 0], ["In", "4i", 0.293, 0, 0.7753], ["Ga", "4i", 0.373, 0, 0.3895]], "relaxed_in": "r²SCAN", "starting_structure": "a calculated one from the Alexandria database"}, "values": {"unscreened_plasma_energy_of_free_electrons_eV": 6.37, "least_unscreened_plasma_energy_over_polarisations_eV": 4.63, "polarisation_of_plasmon_and_onset": "in the direction in which the crystal conducts best", "lowest_plasmon_eV": 12.04, "interband_onset_eV": null, "reflectance_percent": {"450 nm": 79, "550 nm": 78, "633 nm": 73, "650 nm": 73}, "permittivity_at_633_nm": {"ε1": -21, "ε2": 30}, "dip_in_reflectance": {"wavelength_nm": 670, "reflectance_percent": 72}, "interband_ε2": {"0.5 eV": 107, "0.75 eV": 90, "1 eV": 63, "1.25 eV": 51, "1.5 eV": 38, "2 eV": 29, "3 eV": 10, "5 eV": 2.0}, "plasmonic_quality_−ε1/ε2_at_633_nm": 0.7, "colour_CIELAB": {"L*": 91, "a*": -2, "b*": -1, "C*": 2}, "sunlight_absorbed_by_an_opaque_piece_percent": 22, "daylight_through_a_10_nm_film_percent": 12, "width_of_hyperbolic_range_eV": 0.0, "absorption_of_a_small_sphere_in_water_um2_per_um3": {"400 to 700 nm": 7.6, "700 to 1350 nm": 2.7}, "mean_interband_ε2_from_800_to_2500_nm": 68}, "ground_state": {"method": "r²SCAN", "program": "dft", "energy_above_hull_meV_per_atom": 41, "magnetic_order": "none"}, "notes_on_the_results": {"notes": ["The free electrons' plasma energy is 6.37 eV (7.3 along b, 6.9 at 50° from a and 4.6 at 23° from c). The plasmon is given for light polarised in the direction in which the crystal conducts best. With the transitions between bands, the lowest plasmon lies at 12.04 eV, where that polarisation's ε₁ rises through zero and ε₂, with the free electrons' part, is 0.08.", "For light polarised in the direction in which the crystal conducts best, the ε₂ of the transitions between bands is already over 1 at 0.3 eV, the lowest energy that is looked at, so no onset is given. A clear window, in which it stays under 1 just above the plasmon, is looked for only where the plasmon lies under 5 eV.", "At 633 nm, by axis, ε is −39 + 24i at 53° from c, −23 + 37i along b and −0.46 + 29i at 26° from a. Depending on the polarisation, the reflectance runs from 60 to 85%, a contrast of 26 points by the unrounded values.", "The absorption of a small sphere of it in water has no strong, clear peak between 0.5 and 5 eV, but rises to 87 μm² per μm³ by 5 eV. The sphere's plasmon needs ε₁ near −3.5 and a small ε₂.", "The remaining notes are on the crystal's structure and ground state.", "The crystal's relaxation moved far from the starting structure."]}, "run_times": {"this_property": ["r²SCAN single point with independent-particle optics (9 atoms, 320 k-points, 160-point k-mesh for the optics, 111 bands, k·p interpolation between the k-points): 2.2 min on 4 vCPUs (AMD EPYC)."]}}